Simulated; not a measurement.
{"formula": "CaY5", "space_group": "Cm", "property": "magnetic moments under pressure", "method": {"name": "r²SCAN, from cells of slightly less and more volume with the shape and atoms relaxed, at 0 K", "program": "dft", "known_error": "In our tests of r²SCAN on three strongly magnetic metals, the net moment's fall with pressure was within 12% of the measured one in two of them, but three times too small in YFe₂, and in 29 crystals whose d ln m/d ln V was 1 or more, another meta-GGA found no magnetic order in half, and typically differed by a factor of two in the rest."}, "notes": ["The remaining notes are on the crystal's structure and ground state.", "r²SCAN can give a metal moments that are too large, or that the real one lacks, and can choose the wrong order."], "values": {"log_moment_slope_with_log_volume": -0.1, "hydrostatic_bulk_modulus_GPa": 36.1}, "structure": {"cell": {"a": 13.437, "b": 3.665, "c": 8.693, "beta": 104.65}, "sites": [["Ca", "2a", 0, 0, 0], ["Y", "2a", 0.0582, 0, 0.6062], ["Y", "2a", 0.3312, 0, 0.6642], ["Y", "2a", 0.3876, 0, 0.2827], ["Y", "2a", 0.6687, 0, 0.3364], ["Y", "2a", 0.7249, 0, 0.9411]], "relaxed_in": "r²SCAN", "starting_structure": "a calculated one from the Alexandria database"}, "ground_state": {"method": "r²SCAN", "program": "dft", "energy_above_hull_meV_per_atom": 40, "magnetic_order": "antiferromagnetic"}, "notes_on_the_results": {"notes": ["With 2% less and more volume (steps of 0.02 in ln V), and the shape and atoms relaxed, in the same magnetic order, the pressure changes by +0.75 and −0.70 GPa, which is a bulk modulus of 36.1 GPa. Each 1% of volume changes a by 0.38%, b by 0.31% and c by 0.34%, and the angles too.", "The integral of the spin density's size, which is 0.64 μB per atom, changes by −0.02% when squeezed and by −0.42% when stretched, so d ln m/d ln V is −0.10."]}, "run_times": {"this_property": ["r²SCAN relaxation in a fixed cell, 7 runs (12 atoms, 240 k-points, spin-polarised): from 44 s (1 step) to 2.2 min (4 steps) on 16 vCPUs, summing to 11 min."]}}